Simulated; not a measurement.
{"property": "capture of carriers at a defect's level", "host": "bixbyite In₂O₃", "formula": "In2O3", "space_group": "Ia-3", "defect": "Se on a site of O", "symbol": "Se_O", "level": "(+5/+4)", "series": ["Capture at the levels of Se_O in bixbyite In₂O₃", "Capture at the (+5/+4) level of Se_O in bixbyite In₂O₃, alone and with a neighbouring defect", "Capture at the (+5/+4) level of defects on a site of O in bixbyite In₂O₃", "Capture at the (+5/+4) level of Se on an anion's site, in several hosts"], "method": "Every value is calculated by DFT, and not measured, in our plane-wave PAW DFT code. Each is under its method's name: the screened hybrid HSE06; DD-r²SCAN, which is r²SCAN with a share of 1/ε∞ = 0.232 of unscreened exact exchange; the middle-range hybrid HISS; or plain r²SCAN, whose gap is too narrow. The cell has 160 sites, on r²SCAN's lattice, with one mean-value k-point and smooth cutoffs centred on 510 eV (HSE06 and HISS) and 540 eV (DD-r²SCAN and r²SCAN). Each charge's start came from a search of many sites, shapes and spins in r²SCAN and HSE06. HSE06 relaxed those starts. To find two states that a downhill path joins, one charge's structure is then given the other charge and relaxed. Each method relaxed both states at those spins, and followed each along the line through the minima, with closed shells kept unpolarised. Lower electronic states were searched for at both minima's structures, and not at the other points. The points take a looser SCF tolerance than the default, which moved a test's energy by under 0.2 meV. Where the carrier leaves its orbital on the defect, the difference of the two curves is extended as a straight line. Levels have Kumagai and Oba's correction (Phys. Rev. B 89, 195205), and count from that method's own band edges. The ions beyond the cell are added, as a second vibration that a point charge displaces, to the relaxation energies, Huang–Rhys factors, light, barriers and cross-sections. Cross-sections follow Alkauskas, Yan and Van de Walle (Phys. Rev. B 90, 075202), on each method's anharmonic curves. All take HSE06's electron–phonon coupling with the bands within 26 meV of the edge, uncorrected for the cell's charge, and a point charge's Sommerfeld factor at HSE06's harmonic mean mass. That analysis is by our own code. There is no spin–orbit coupling, dispersion term, vibrational entropy or narrowing of the gap by vibrations.", "lab_check": {"result": "This kind missed most of the marks that were set before it was compared with measurements. Only its levels passed. The figures are HSE06's, mostly for Si, Ge and GaN, and no gate oxide or silicon nitride was checked.", "levels": "Passed in HSE06 and DD-r²SCAN, and missed in the other two. 55 of 57 were found, and missed by 0.13 eV on average (10% of the gap), and by up to 0.67. DD-r²SCAN's missed by 0.13, HISS's by 0.18 and r²SCAN's by 0.28. Differences within a host missed by 0.14 eV, which is 90% of their mean size, though those over 0.2 eV had the right sign in 93% of pairs. The only three in oxides (Ga₂O₃ and ZnO) were all about 0.4 eV too shallow (34 to 71% of their depth). HSE06's gaps of GaN and AlN are 8% too narrow, and the other hybrids' 5 to 16% too wide. Oxides' gaps may be further off.", "relaxation_energies": "Missed. 20 were too large by 0.17 eV on average (53% of the measured mean), as an offset and not a factor, and the other hybrids' were larger still. In GaN about 0.07 eV of that comes from how the measured ones are defined. Changes within a host were good to 28%, and those over 0.1 eV had the right sign in 96% of pairs. Ten phonon energies were 37% too low, largely as they leave out the ions beyond the cell.", "light": "Missed. All 16 energies were too low, by 0.45 eV on average (17%; DD-r²SCAN's missed by 12% and HISS's by 11%) and by up to 1.3 in ZnO, though changes over 0.2 eV within a host all had the right sign. Ten widths in GaN were within 11% on average, but their order was unreliable.", "cross_sections": "Missed badly. 30 of 44 got a value. The 16 that release under three times their relaxation energy were off by a median factor of 10, and by up to 10⁵. The other 14 were off by a median factor of about 6,000, and by up to 10¹⁰ or more, nearly all too low, as were all 7 at attractive centres.", "barriers": "Missed. The cross-sections' own had a value for only 11, which missed by 0.02 eV on average, or as much as their size. Of the 16 classical barriers on the curves, 8 were under 0.1 eV, and the rest were 0.12 to 2.3 eV. So a high barrier or a small cross-section here doesn't show that the real capture is slow."}, "known_error": "A random sample, of 69 levels of 25 defects, was repeated in HSE06 in a cell about twice as large, at one k-point. In gaps over 2 eV the levels moved by 0.3% of the gap on average, the relaxation energies by 1.5% of their mean and the barriers by 5% of theirs. In narrower gaps those were 1.3%, 7% and 27%, the last mostly in a few cases. Cross-sections typically moved under twofold, but at worst by over 10⁵ (in Ge). By the later, fuller set of those repeats, about one in nine distances between the minima, and one in seven Huang–Rhys factors, moved by 10% or more. Searching 26 crossings in all coordinates changed their barriers by about 20% of their mean, and lowered 5 by over 0.1 eV. In a small cell, VASP's HSE06 repeated 172 sums of the two relaxation energies to 0.3% of their mean in the wider gaps, and to 0.5% in the narrower. In one more it ended in another electronic state, and was 55% higher. A barrier that rests on an extended curve is rough. Searching 47 defects again, with three times the random moves, found a state that was over 0.1 eV lower at 5 of their 154 stable charges (3%), all in oxides.", "definitions": "Q is the mass-weighted distance along the straight line from the higher charge's minimum (x = 0) to the lower's (x = 1). A charge's relaxation energy is its energy at the other's structure above its own minimum. Its phonon energy is from the cell's curvature along Q about that minimum, and its Huang–Rhys factor counts the phonons in its relaxation. A barrier on the curves is the least classical energy at which the two states meet, with the carrier at its band's edge. Tunnelling or a crossing off the line can make a real activation energy far lower, and a repulsive centre's field adds to it. Marcus's is (released − λ)²/4λ, for the mean relaxation energy λ, where the two are within twofold. A capture is inverted if it releases more than the final charge's relaxation energy. Light's energies are vertical ones, between the level and that band's edge. They're given where they lie in the gap and both charges keep the carrier on the defect, and don't show that it glows. A width is at half height, for a Gaussian. It takes one vibration along the line for all those in the cell, and so is narrower than they would give wherever soft and stiff ones both take part. A cross-section is for direct capture by many phonons alone, into one final structure, and is the coefficient over √(3kT/m), with the density-of-states mass. It leaves out capture through excited or hydrogen-like states, other vibrations, Auger capture and light, so a real one can be far larger. The carrier is taken to be in its band, though many oxides trap holes by themselves. A host's atom between the sites, with an empty site beside it, has sometimes just swung aside by about 1 Å, with its bonds whole. A small v is a vacancy.", "notes_with_values_in_HSE06_unless_they_name_another_method": ["In this host HSE06 traps a hole with no defect, about 0.12 eV from its band's edge. So a defect binds one only by as much as its level is deeper than that.", "Some of these results are doubtful; see the notes after them."], "band_gap_eV": {"HSE06": 2.6, "DD-r²SCAN": 3.52, "HISS": 3.55, "r²SCAN": 1.67}, "level_above_valence_band_eV": {"HSE06": 0.14, "DD-r²SCAN": 0.57, "HISS": 0.55, "r²SCAN": -0.52}, "distance_between_the_minima_u½Å": {"HSE06": 3.57, "DD-r²SCAN": 3.77, "HISS": 4.44, "r²SCAN": 2.74}, "longest_move_of_an_atom_Å": {"HSE06": 0.23, "DD-r²SCAN": 0.25, "HISS": 0.3, "r²SCAN": 0.17}, "part_of_each_relaxation_energy_from_ions_beyond_the_cell_eV": 0.22, "states": [{"charge": 5, "net_spin_μB": 1, "structure_in_HSE06": "One In lies between the sites, with 6 O at 2.11 to 2.40 Å, 1 Se at 2.83 Å and 3 In at 2.85 to 2.87 Å. One Se lies between the sites, with 2 O at 1.69 Å and 2 In at 2.83 to 3.13 Å. A 6-fold site of In is empty, 1.78 Å from the In and 1.05 Å from the Se. A 4-fold site of O is empty, 3.41 Å from the In and 1.82 Å from the Se. The two empty sites are 2.18 Å apart. Those two atoms are 2.83 Å apart.", "relaxation_is_a_rough_one_from_an_extended_curve_in": "r²SCAN", "relaxation_energy_eV": {"HSE06": 0.9, "DD-r²SCAN": 0.97, "HISS": 1.06, "r²SCAN": 0.69}, "phonon_energy_meV": {"HSE06": 23, "DD-r²SCAN": 23, "HISS": 21, "r²SCAN": 25}, "Huang_Rhys_factor": {"HSE06": 33.0, "DD-r²SCAN": 36.0, "HISS": 43.0, "r²SCAN": 22.0}}, {"charge": 4, "net_spin_μB": 0, "structure_in_HSE06": "One In lies between the sites, with 6 O at 2.10 to 2.72 Å and 1 Se at 2.64 Å. One Se lies between the sites, with 2 O at 1.75 to 1.76 Å and 2 In at 2.64 to 3.03 Å. A 6-fold site of In is empty, 1.58 Å from the In and 1.07 Å from the Se. A 4-fold site of O is empty, 3.18 Å from the In and 1.79 Å from the Se. The two empty sites are 2.18 Å apart. Those two atoms are 2.64 Å apart.", "relaxation_energy_eV": {"HSE06": 0.99, "DD-r²SCAN": 1.05, "HISS": 1.13, "r²SCAN": 0.86}, "phonon_energy_meV": {"HSE06": 23, "DD-r²SCAN": 22, "HISS": 20, "r²SCAN": 27}, "Huang_Rhys_factor": {"HSE06": 37.0, "DD-r²SCAN": 40.0, "HISS": 48.0, "r²SCAN": 27.0}}], "electron_capture": {"reaction": "Se_O(+5) + e⁻ → Se_O(+4)", "centre": "attractive", "energy_released_eV": {"HSE06": 2.47, "DD-r²SCAN": 2.95, "HISS": 2.99, "r²SCAN": 2.18}, "barrier_rests_on_an_extended_curve_in": "HSE06, DD-r²SCAN and r²SCAN", "Marcus's_barrier_eV": {"HSE06": 0.61, "DD-r²SCAN": 0.93, "HISS": 0.83, "r²SCAN": 0.65}, "emitted_light_eV": {"HSE06": 1.48, "DD-r²SCAN": 1.9, "HISS": 1.87, "r²SCAN": 1.33}, "its_width_at_0_K_eV": {"HSE06": 0.43, "DD-r²SCAN": 0.43, "HISS": 0.42, "r²SCAN": 0.43}, "doubts_on_the_cross_section": "An attractive centre often captures much faster through its hydrogen-like states.", "direct_multiphonon_cross_section_at_300_K_cm²": {"HSE06": 3.5e-21, "DD-r²SCAN": "under 1e-24", "HISS": 1.7e-24, "r²SCAN": 2e-20}, "in_HSE06": {"coupling_eV_per_u½Å": 0.0054, "coupling_taken_at": "Se_O(+4)", "Sommerfeld_factor_at_300_K": 36.0, "coefficient_at_300_K_cm³_per_s": 8.7e-14, "cross_section_cm²": {"150 K": 1.8e-22, "450 K": 4.7e-20}, "its_activation_energy_near_300_K_eV": 0.15}}, "hole_capture": {"reaction": "Se_O(+4) + h⁺ → Se_O(+5)", "centre": "repulsive", "energy_released_eV": {"HSE06": 0.14, "DD-r²SCAN": 0.57, "HISS": 0.55, "r²SCAN": -0.52}, "barrier_on_the_curves_eV": {"DD-r²SCAN": 0.05, "HISS": 0.07}, "Marcus's_barrier_eV": {"HSE06": 0.17, "DD-r²SCAN": 0.05, "HISS": 0.07, "r²SCAN": 0.54}, "absorbed_light_that_frees_the_carrier_eV": {"HSE06": 1.13, "DD-r²SCAN": 1.62, "HISS": 1.68, "r²SCAN": 0.34}, "doubts_on_the_cross_section": "A point charge overstates the repulsion of so heavy or weakly screened a carrier.", "direct_multiphonon_cross_section_at_300_K_cm²": {"HSE06": "under 1e-24", "DD-r²SCAN": "under 1e-24", "HISS": "under 1e-24", "r²SCAN": "under 1e-24"}, "in_HSE06": {"coupling_eV_per_u½Å": 0.002, "coupling_taken_at": "Se_O(+5)", "Sommerfeld_factor_at_300_K": 3.6e-17}}, "agreement_between_methods": {"the_level_lies": {"in the gap's lower half": "HSE06, DD-r²SCAN and HISS", "outside the gap": "r²SCAN"}, "the_lower_barrier_on_the_curves_is": {"the hole's": "HSE06, DD-r²SCAN and HISS", "neither, within 0.05 eV or both too high": "r²SCAN"}, "the_electron's_capture_is": {"inverted": "HSE06, DD-r²SCAN, HISS and r²SCAN"}, "the_hole's_capture_is": {"not inverted": "HSE06, DD-r²SCAN, HISS and r²SCAN"}, "range_of_λ_among_the_hybrids_as_percent_of_its_mean": 14}, "atoms_in_HSE06": {"orbital_that_takes_the_carrier": "By Löwdin's projections at x = 0.5 and one k-point, which can make like atoms differ, it has 47% on Se1 (mostly p), 10% on O2 (mostly p) and 10% on O1 (mostly p), and 2% on the half of the atoms that is furthest from the defect.", "bonds_and_near_distances_that_change_most_Å_from_+5_to_+4": ["In1–O8 2.399 → 2.722", "In1–O6 2.355 → 2.642", "In1–Se1 2.831 → 2.639", "In1–In5 2.854 → 3.002", "O6–In6 2.495 → 2.382", "O10–In7 2.404 → 2.291"], "columns": "atom | place at x = 0, in Å from the defect's middle | move to x = 1, in Å | moments at x = 0 and 1, in μB | Bader charges likewise", "nearest_atoms": ["In1 | -1.28 -1.27 0.66 | 0.17 0.16 -0.03 | 0.03 0.00 | 1.88 1.85", "Se1 | 0.38 0.42 -0.89 | 0.02 0.02 0.02 | 0.47 0.00 | 1.49 1.00", "O1 | -0.94 1.04 -1.75 | -0.03 0.04 -0.01 | 0.12 0.00 | -1.16 -1.18", "O3 | -1.73 -1.69 -1.36 | -0.01 0.01 0.06 | 0.01 0.00 | -1.28 -1.28", "O4 | 0.77 -1.62 1.06 | 0.06 -0.14 0.06 | 0.05 0.00 | -1.28 -1.29", "O5 | -1.65 0.78 1.05 | -0.10 0.06 0.08 | 0.05 0.00 | -1.28 -1.29", "In2 | 2.37 2.79 -0.46 | -0.03 -0.05 -0.03 | 0.01 0.00 | 1.91 1.90", "O6 | -1.22 -3.61 0.93 | -0.01 -0.12 0.02 | 0.00 0.00 | -1.32 -1.32", "O7 | -1.55 -1.21 3.02 | 0.03 -0.01 -0.09 | 0.00 0.00 | -1.32 -1.32", "In3 | -0.39 2.33 1.92 | -0.01 0.01 -0.01 | 0.00 0.00 | 1.94 1.93", "O8 | -3.67 -1.54 0.62 | -0.13 -0.02 0.00 | 0.00 0.00 | -1.32 -1.32", "O9 | 1.08 3.59 1.02 | -0.01 0.00 -0.01 | 0.00 0.00 | -1.28 -1.29", "In4 | 2.06 -0.44 2.40 | 0.01 -0.04 0.01 | 0.00 0.00 | 1.94 1.93", "O10 | 3.27 1.08 -1.24 | 0.11 0.02 -0.04 | 0.04 0.00 | -1.30 -1.30", "In5 | -2.95 -3.29 -0.47 | 0.02 0.03 0.05 | 0.00 0.00 | 1.95 1.96", "In6 | -2.49 -5.34 2.21 | 0.01 0.00 -0.02 | 0.00 0.00 | 1.98 1.98", "In7 | 4.86 2.31 -2.57 | 0.00 -0.01 0.00 | 0.00 0.00 | 1.98 1.98"]}, "curves_in_HSE06": {"columns": "x | Q in u½Å | the cell's energy in eV above its own minimum, of Se_O(+5) | of Se_O(+4). Brackets mark a point that the curve leaves out, as one charge's electrons are changing their state there or before it, and a dash one that wasn't obtained.", "points": ["-1.51 | -5.39 | 2.648 | –", "-1.17 | -4.17 | 1.440 | (3.584)", "-0.81 | -2.90 | 0.635 | (2.540)", "-0.43 | -1.54 | 0.164 | 1.592", "0.00 | 0.00 | 0.000 | 0.768", "0.25 | 0.89 | 0.048 | 0.430", "0.50 | 1.79 | 0.185 | 0.191", "0.75 | 2.68 | 0.399 | 0.048", "1.00 | 3.57 | 0.682 | 0.000", "1.43 | 5.10 | (1.256) | 0.144", "1.87 | 6.68 | – | 0.611", "2.30 | 8.23 | – | 1.414", "2.74 | 9.80 | – | 2.616"]}, "host_crystal": {"primitive_cell_Å": ["5.0785 5.0785 5.0785", "5.0785 -5.0785 -5.0785", "-5.0785 5.0785 -5.0785"], "supercell_matrix": [[-1, 1, 0], [-1, -1, -2], [-1, -2, -1]], "nearest_image_Å": 14.4, "means_over_directions_in_r²SCAN": {"optical_permittivity": 4.31, "static_permittivity": 10.5, "mean_longitudinal_optical_phonon_meV": 70}, "masses_of_one_band_and_valley_in_HSE06": {"electron": {"density_of_states": 0.22, "harmonic_mean": 0.22}, "hole": {"density_of_states": 5.0, "harmonic_mean": 4.4}}}, "notes_on_the_results": {"notes_with_values_in_HSE06_unless_they_name_another_method": ["In Se_O(+5), Se has left its site.", "Se_O(+5) is never the lowest charge (a negative U), by at least 0.46 eV: +6 and +4 are equal at 0.59 eV from the valence band's edge.", "In Se_O(+4), Se has left its site.", "In HSE06, DD-r²SCAN, HISS and r²SCAN the charge correction of Se_O(+5) is large or fits poorly, so the level is less sure.", "In r²SCAN the level lies outside the gap, so one of the two charges would give up its carrier to a band.", "With no defect, this host traps two holes in HSE06 as an O–O bond, and this level is little deeper than that, if at all. "]}, "run_times": ["HSE06 relaxation and search for lower electronic states in our DFT code, 3 runs (160 atoms): 26 to 28 s each on one H100.", "HSE06 in our DFT code: both charges' relaxations, the points of both curves, and the searches for lower electronic states (160 atoms): 189 s on one H100.", "HSE06 relaxation of the perfect supercell, and band edges in the primitive cell, in our DFT code (160 atoms): 18 s on one H200.", "HSE06 electron–phonon couplings with the band edges in our DFT code (160 atoms): 236 s on one H100.", "DD-r²SCAN in our DFT code: both charges' relaxations, the points of both curves, and the searches for lower electronic states (160 atoms): 285 s on one H100.", "DD-r²SCAN relaxation of the perfect supercell, and band edges in the primitive cell, in our DFT code (160 atoms): 17 s on one H100.", "HISS in our DFT code: both charges' relaxations, the points of both curves, and the searches for lower electronic states (160 atoms): 260 s on one H100.", "HISS relaxation of the perfect supercell, and band edges in the primitive cell, in our DFT code (160 atoms): 38 s on one H200.", "r²SCAN in our DFT code: both charges' relaxations, the points of both curves, and the searches for lower electronic states (160 atoms): 955 s on 32 vCPUs (AMD EPYC 9755).", "r²SCAN relaxation of the perfect supercell, and band edges in the primitive cell, in our DFT code (160 atoms): 28 s on 32 vCPUs (AMD EPYC)."]}